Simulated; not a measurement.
{"material": "amorphous SiO₂/largely crystalline HfO₂ with an oxide layer of 50% Ca and 50% La, at 3.6×10¹⁴ cations/cm²", "family": "thinner and thicker dipole layers between amorphous silica and largely crystalline hafnia", "design": {"dopant": "Ca", "codopant": "La", "share": 50, "cations": 4}, "added_cations_1e14_per_cm2": {"Ca": 1.81, "La": 1.81}, "method": "Learned potentials made this structure. NEP89 quenched the two films, and PET-MAD relaxed them, and then, with every mass set to 25 u, melted the middle of the stack at 5000 K, held it at 3200 K for 4.5 ps, cooled it to 1400 K in 9 ps and then to 100 K, and relaxed it. r²SCAN at 500 eV (PAW, Γ point, dipole correction) then relaxed it for up to 12 steps, towards 0.12 eV/Å. Atoms tagged 0 stayed where the potentials put them, and those tagged 2 moved as one body. The undoped stacks' and crystalline oxides' values were calculated beforehand in the DFT code, with the same PAW files. A threshold shift is the vacuum step of a blank, which is the same stack with a layer of HfO₂, less this stack's. The blank's layer has as many cations as this one. What HSE06 adds to the blank is taken from a blank with eight. No cell was tested for whether bonds still join the silica to the hafnia.", "check_against_measurements": "At this dose the method failed its check. With La, Al and Y, mean shifts from the blank were 0.165 V off, where predicting no shift gives 0.166, though the three came out in the measured order. From the stack with no layer, which wasn't the check's zero, they were 0.05 V off. The measured values were interpolated or scaled from other doses, and the other elements and quantities are unchecked at this one. No measured shift was compared for Ca. Measured with La alone, in other stacks: −55 mV for each 10¹⁴/cm² (Suarez-Segovia et al., IEEE Electron Device Letters), and −0.35 V from a cap of unknown dose (Sato et al., VLSI Symposium 2008).", "limits": "There is no silicon channel, gate metal or fixed charge, and the layer was put at the interface by hand. The potentials have no explicit long-range electrostatics. PET-MAD's energies favour large dipoles more than r²SCAN's do, so it probably exaggerates differences between layers. The slab's free faces can set its gap. The melt's height is fixed by an assumed volume for each oxide, which the added thickness mostly repeats.", "note": "This is one small glass. Its step scatters from glass to glass by 0.6 to 1.2 V, depending on the layer, so only the mean of many is a prediction. A state's shares are as the DFT code divides it among the atoms, and another division would give other shares.", "zero_of_the_shifts": "The blank only adds HfO₂ to HfO₂, which should shift nothing, yet its vacuum step lies 0.21 ± 0.05 V from that of the stack with no layer, for an unknown cause. So the zero of these shifts is unsure by about that much, and those from the blank were mostly more negative than the measured ones.", "threshold_shift_of_all_cells_V": {"mean": -0.35, "standard_error": 0.078, "cells": 127, "mean_from_the_stack_with_no_layer": -0.136}, "r2SCAN": {"vacuum_step_hafnia_less_silica_eV": -0.273, "slab_gap_eV": 3.955, "highest_filled_state_shares": {"O": 0.95, "Si": 0.0, "Hf": 0.05, "La": 0.0, "Ca": 0.0}, "lowest_empty_state_shares": {"O": 0.37, "Si": 0.03, "Hf": 0.23, "La": 0.37, "Ca": 0.0}, "threshold_shift_V": -1.107, "largest_force_left_eV_per_angstrom": 0.118, "dopants": {"Ca": {"effective_coordination_number": 4.55, "oxygen_bond_angstrom": 2.305, "share_of_its_oxygens_on_Si": 0.64, "share_of_its_oxygens_on_Hf": 0.64}, "La": {"effective_coordination_number": 6.36, "oxygen_bond_angstrom": 2.473, "share_of_its_oxygens_on_Si": 0.42, "share_of_its_oxygens_on_Hf": 0.83}}, "Si_O_Si_bridges": 42, "oxygens_on_one_Si": 12, "O_O_bonds": 0}, "structure_from_the_learned_potentials": {"cell_angstrom": [10.5, 10.5, 28.0], "elements": "O O Si O O O O O O O Si O O O Si Si O O Si Si O O Si Si O O Si O Si Si O Si Si Si Si Si O Si Si O Si O Si O O O O O Si O O O O O O Si O O O O O O O Si O O Si O O O O O Hf O O Hf O O O O O Hf Hf Hf O Hf O O O O Hf O O O Hf O O Hf Hf O O O O O O O Hf O O O Hf Hf Hf O O O O O O O O Hf O O O Hf Hf Hf O Hf O Hf O O Hf O O O O Hf Hf Hf O O La O La Ca O O O O Ca", "tags": "010111010010110100001001011111000111000000000101000011110111110111111000211212212211112222212211112211211212211121122121221121121222211211221221111111111", "positions_angstrom": [[8.918, 8.432, 8.471], [3.915, 9.494, 12.622], [9.775, 1.052, 7.237], [7.73, 0.064, 10.576], [9.233, 8.727, 15.007], [5.209, 0.676, 11.218], [4.837, 8.443, 8.069], [0.406, 3.456, 9.062], [6.283, 1.078, 8.685], [0.777, 1.049, 6.65], [7.496, 9.111, 11.328], [5.702, 6.305, 5.641], [0.18, 1.831, 11.306], [4.585, 6.771, 10.024], [7.134, 6.383, 6.513], [1.063, 2.076, 12.679], [3.78, 4.45, 5.386], [2.109, 9.531, 5.525], [1.842, 8.138, 6.367], [5.511, 2.351, 8.039], [0.6, 7.949, 16.693], [2.535, 3.349, 7.34], [4.111, 5.93, 6.036], [6.059, 3.655, 12.044], [6.579, 3.515, 7.817], [1.409, 8.827, 14.241], [0.445, 1.931, 9.69], [5.009, 6.72, 12.765], [0.274, 8.95, 15.395], [9.66, 7.806, 9.771], [4.159, 5.885, 7.66], [8.142, 3.76, 7.539], [2.794, 3.078, 8.909], [10.044, 1.394, 15.454], [1.808, 4.678, 11.359], [10.034, 4.748, 9.61], [8.94, 2.442, 6.938], [2.239, 0.499, 6.223], [9.228, 8.556, 6.881], [8.087, 7.658, 6.111], [5.133, 6.892, 8.504], [8.111, 5.044, 6.514], [3.501, 2.99, 6.075], [4.367, 2.756, 9.108], [4.866, 2.257, 6.565], [10.012, 6.286, 9.184], [2.849, 6.98, 5.718], [2.799, 5.859, 11.895], [3.508, 9.333, 8.399], [3.264, 0.193, 7.504], [6.653, 6.576, 8.055], [2.259, 8.384, 7.936], [8.408, 7.864, 10.861], [0.212, 4.891, 11.12], [1.817, 3.562, 12.582], [4.645, 9.62, 11.179], [0.204, 7.961, 6.423], [2.557, 4.27, 9.991], [6.831, 2.598, 11.034], [5.12, 4.601, 11.131], [5.947, 8.739, 10.903], [0.262, 1.962, 14.049], [8.663, 4.085, 9.05], [6.566, 1.149, 10.339], [3.495, 9.562, 10.022], [0.397, 8.527, 10.424], [4.424, 6.021, 11.443], [2.035, 1.707, 9.452], [0.311, 0.004, 16.011], [9.102, 10.183, 6.628], [2.8, 1.732, 5.292], [9.939, 0.973, 8.857], [10.354, 7.9, 22.281], [6.75, 5.104, 17.265], [6.715, 10.262, 16.814], [6.853, 2.652, 22.283], [4.963, 4.928, 19.108], [1.606, 3.945, 22.655], [3.353, 1.177, 20.894], [5.077, 2.531, 17.903], [10.352, 9.151, 20.697], [3.353, 2.651, 22.281], [7.499, 9.741, 14.838], [1.605, 6.148, 17.046], [5.481, 7.769, 18.404], [8.549, 6.128, 17.194], [8.604, 1.506, 22.708], [3.353, 6.428, 20.895], [6.854, 6.427, 20.895], [8.602, 9.195, 22.655], [8.604, 5.314, 21.182], [8.478, 10.388, 19.141], [10.354, 6.429, 20.891], [1.602, 1.504, 22.705], [4.225, 1.101, 13.455], [3.716, 1.92, 15.217], [3.206, 7.362, 17.447], [10.179, 3.436, 18.375], [3.354, 7.901, 22.282], [5.103, 1.505, 22.707], [1.854, 10.072, 18.997], [10.332, 5.145, 17.131], [10.353, 1.178, 20.895], [5.616, 0.345, 14.619], [6.908, 4.583, 13.028], [5.104, 6.755, 22.707], [4.941, 6.101, 17.505], [6.852, 9.15, 20.699], [10.352, 3.902, 20.701], [5.009, 5.818, 15.389], [6.973, 9.261, 18.562], [6.82, 3.614, 18.656], [6.855, 7.9, 22.282], [2.187, 6.128, 15.133], [1.786, 5.203, 18.994], [5.099, 3.945, 22.656], [8.6, 3.947, 22.657], [8.382, 2.531, 18.451], [6.854, 1.178, 20.895], [5.079, 10.384, 18.948], [8.606, 6.754, 22.708], [5.103, 0.064, 21.182], [8.353, 7.933, 17.906], [3.726, 9.879, 16.634], [3.353, 3.901, 20.697], [5.017, 0.853, 16.622], [6.583, 6.262, 14.213], [1.602, 0.065, 21.18], [8.197, 6.077, 15.259], [5.103, 5.315, 21.183], [5.103, 9.195, 22.656], [8.602, 0.066, 21.182], [6.853, 3.9, 20.699], [1.503, 2.562, 18.646], [3.505, 9.129, 18.547], [1.601, 9.195, 22.653], [8.556, 0.964, 15.038], [8.572, 5.019, 19.026], [3.354, 9.149, 20.698], [10.354, 2.651, 22.283], [3.139, 3.561, 18.685], [1.602, 5.315, 21.183], [1.602, 6.754, 22.707], [7.576, 9.392, 12.881], [3.366, 4.253, 14.661], [10.258, 2.511, 16.568], [3.699, 8.092, 14.8], [1.521, 9.364, 12.012], [6.155, 8.123, 14.91], [3.263, 4.666, 16.994], [4.942, 2.867, 12.971], [2.273, 1.012, 12.693], [10.317, 9.521, 18.346]]}, "structure_after_r2SCAN": {"cell_angstrom": [10.5, 10.5, 28.0], "elements": "O O Si O O O O O O O Si O O O Si Si O O Si Si O O Si Si O O Si O Si Si O Si Si Si Si Si O Si Si O Si O Si O O O O O Si O O O O O O Si O O O O O O O Si O O Si O O O O O Hf O O Hf O O O O O Hf Hf Hf O Hf O O O O Hf O O O Hf O O Hf Hf O O O O O O O Hf O O O Hf Hf Hf O O O O O O O O Hf O O O Hf Hf Hf O Hf O Hf O O Hf O O O O Hf Hf Hf O O La O La Ca O O O O Ca", "tags": "010111010010110100001001011111000111000000000101000011110111110111111000211212212211112222212211112211211212211121122121221121121222211211221221111111111", "positions_angstrom": [[8.918, 8.432, 8.471], [4.109, 9.315, 12.564], [9.775, 1.052, 7.237], [7.846, -0.035, 10.427], [9.479, 8.438, 14.782], [5.366, 0.537, 11.184], [4.837, 8.443, 8.069], [0.408, 3.422, 9.05], [6.283, 1.078, 8.685], [0.777, 1.049, 6.65], [7.63, 9.03, 11.212], [5.702, 6.305, 5.641], [0.269, 1.742, 11.276], [4.62, 6.69, 10.025], [7.134, 6.383, 6.513], [1.266, 1.921, 12.572], [3.78, 4.45, 5.386], [2.109, 9.531, 5.525], [1.842, 8.138, 6.367], [5.511, 2.351, 8.039], [0.889, 7.588, 16.46], [2.535, 3.349, 7.34], [4.111, 5.93, 6.036], [6.168, 3.539, 11.932], [6.579, 3.515, 7.817], [1.65, 8.53, 14.043], [0.477, 1.897, 9.67], [5.073, 6.537, 12.73], [0.52, 8.619, 15.206], [9.757, 7.757, 9.702], [4.159, 5.885, 7.66], [8.142, 3.76, 7.539], [2.794, 3.078, 8.909], [10.333, 1.068, 15.349], [1.806, 4.647, 11.353], [10.056, 4.721, 9.594], [8.94, 2.442, 6.938], [2.239, 0.499, 6.223], [9.228, 8.556, 6.881], [8.087, 7.658, 6.111], [5.133, 6.892, 8.504], [8.111, 5.044, 6.514], [3.501, 2.99, 6.075], [4.367, 2.756, 9.108], [4.866, 2.257, 6.565], [10.102, 6.243, 9.097], [2.849, 6.98, 5.718], [2.8, 5.841, 11.846], [3.508, 9.333, 8.399], [3.264, 0.193, 7.504], [6.653, 6.576, 8.055], [2.259, 8.384, 7.936], [8.55, 7.763, 10.827], [0.208, 4.868, 11.113], [1.888, 3.473, 12.516], [4.794, 9.485, 11.112], [0.204, 7.961, 6.423], [2.534, 4.276, 9.961], [6.939, 2.522, 10.902], [5.041, 4.42, 11.151], [6.088, 8.614, 10.775], [0.507, 1.622, 13.927], [8.663, 4.085, 9.05], [6.68, 1.057, 10.278], [3.564, 9.513, 10.025], [0.512, 8.493, 10.296], [4.431, 5.891, 11.416], [2.06, 1.685, 9.405], [0.575, -0.344, 15.858], [9.102, 10.183, 6.628], [2.8, 1.732, 5.292], [9.939, 0.973, 8.857], [10.616, 7.338, 22.107], [6.99, 4.602, 17.09], [6.961, 9.855, 16.676], [7.115, 2.091, 22.11], [5.228, 4.429, 18.941], [1.868, 3.384, 22.481], [3.616, 0.615, 20.72], [5.329, 2.067, 17.76], [10.614, 8.59, 20.524], [3.616, 2.089, 22.107], [7.764, 9.498, 14.721], [1.83, 5.746, 16.867], [5.762, 7.298, 18.165], [8.758, 5.667, 17.052], [8.866, 0.945, 22.534], [3.616, 5.866, 20.722], [7.117, 5.865, 20.721], [8.864, 8.634, 22.482], [8.866, 4.753, 21.009], [8.736, 9.898, 18.966], [10.617, 5.868, 20.718], [1.865, 0.943, 22.532], [4.478, 0.864, 13.376], [3.902, 1.578, 15.125], [3.429, 6.886, 17.373], [10.52, 3.041, 18.25], [3.616, 7.34, 22.109], [5.365, 0.943, 22.533], [2.107, 9.563, 18.838], [10.558, 4.781, 16.977], [10.615, 0.617, 20.721], [5.896, 0.128, 14.523], [7.127, 4.514, 12.735], [5.366, 6.193, 22.534], [5.186, 5.617, 17.353], [7.115, 8.589, 20.525], [10.615, 3.34, 20.527], [5.281, 5.503, 15.247], [7.232, 8.79, 18.39], [7.13, 3.116, 18.481], [7.117, 7.338, 22.108], [2.402, 5.754, 14.974], [1.965, 4.644, 18.807], [5.362, 3.384, 22.482], [8.862, 3.385, 22.484], [8.727, 2.091, 18.266], [7.116, 0.616, 20.722], [5.339, 9.89, 18.793], [8.868, 6.193, 22.534], [5.366, -0.497, 21.009], [8.633, 7.484, 17.726], [3.973, 9.434, 16.475], [3.615, 3.34, 20.524], [5.254, 0.423, 16.502], [6.824, 6.044, 14.075], [1.864, -0.496, 21.006], [8.399, 5.756, 15.127], [5.365, 4.754, 21.009], [5.365, 8.634, 22.482], [8.864, -0.496, 21.008], [7.115, 3.338, 20.526], [1.798, 2.041, 18.484], [3.757, 8.655, 18.388], [1.864, 8.634, 22.48], [8.81, 0.707, 15.002], [8.808, 4.544, 18.873], [3.616, 8.588, 20.524], [10.616, 2.089, 22.11], [3.404, 3.065, 18.507], [1.865, 4.754, 21.009], [1.864, 6.193, 22.534], [7.72, 9.385, 12.74], [3.615, 3.915, 14.528], [10.631, 2.205, 16.413], [3.894, 7.747, 14.664], [1.72, 9.228, 11.896], [6.416, 7.888, 14.683], [3.505, 4.252, 16.832], [5.234, 2.659, 12.967], [2.541, 0.943, 12.478], [10.573, 9.05, 18.184]]}, "run_times": ["melt and quench of 2 cells with the learned potential PET-MAD, 64 runs (153 atoms): 2,078 to 5,791 s each on 4 vCPUs (AMD EPYC, Intel Xeon).", "r²SCAN relaxation, 127 runs (153 atoms): 92 to 796 s each on 16 vCPUs (AMD EPYC, Intel Xeon).", "HSE06 single point, 4 runs (153 atoms): 467 to 1,190 s each on 16 vCPUs (AMD EPYC, Intel Xeon)."]}